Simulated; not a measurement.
{"formula": "GeSiO4", "space_group": "P3_121", "property": "surface energy and band edges", "of": {"face": "(0 1 -1 1)", "termination": "half a plane of GeO2, with GeO2 at 0.75 Å and Si at 1.15 Å beneath it as cut"}, "method": {"name": "r²SCAN on a slab, with HSE06 for the band edges that are marked so", "program": "dft", "known_error": "In our tests on ten faces, ionisation energies were on average 0.4 eV off in HSE06 and 0.8 in r²SCAN, and up to 1.1 and 1.7 too low (MgO), and seven faces' affinities 0.3 and 0.4 eV off on average, and up to 0.9 and 1.2; the surface energy is untested."}, "notes": ["The cut parts groups that share a corner in the crystal, and leaves the bridging O on only one of them. Such a face may bond again in a way that wasn't found, and lie much lower.", "The band edges are the crystal's own, and leave out the face's states in the gap.", "The cut leaves half of one plane on each side, and a face that ends in a whole plane can have very different values.", "The cut breaks 6.8 Ge–O (1.73 to 1.74 Å) bonds per nm², for the two new faces together.", "The slab is bare and stoichiometric. A learned potential (PET-OMat) chose its cut and starting positions, from which r²SCAN relaxed it, with its middle held. A reconstruction may have been missed.", "The remaining notes are on the crystal's structure and ground state.", "The gap in r²SCAN is typically 20 to 30% too narrow, by our tests."], "caution": "Some of these results are doubtful; see the notes after them.", "values": {"surface_energy_J_per_m2": 1.41, "ionisation_energy_eV": 8.3, "electron_affinity_eV": 3.03, "ionisation_energy_hse06_eV": 9.15, "electron_affinity_hse06_eV": 2.64, "gap_at_face_eV": 4.37, "filled_surface_states_above_valence_top_eV": 0.67, "empty_surface_states_below_conduction_bottom_eV": 0.24, "tensile_surface_stress_averaged_over_directions_N_per_m": 0.8, "outer_atoms_move_out_from_slab_middle_A": {"O": {"least": -0.72, "greatest": -0.06}, "Ge": 0.36}}, "structure": {"cell": {"a": 4.95, "c": 11.063}, "sites": [["Ge", "3a", 0.4577, 0, "1/3"], ["Si", "3b", 0.4588, 0, "5/6"], ["O", "6c", 0.1063, 0.7015, 0.2791], ["O", "6c", 0.1254, 0.7195, 0.7867]], "relaxed_in": "r²SCAN", "starting_structure": "an ordered model of a disordered alloy, made by putting other elements into a structure from the Materials Project or the Crystallography Open Database and relaxing it with the learned potential PET-OMat", "slab": {"atoms": 180, "thickness_A": 20.0, "surface_cell": {"a": 4.95, "b": 23.73, "gamma": 90.0}}}, "ground_state": {"method": "r²SCAN", "program": "dft", "energy_above_hull_meV_per_atom": 41, "magnetic_order": "none"}, "notes_on_the_results": {"notes": ["Relaxing forms new O–O bonds of 1.48 Å.", "It moves O atoms by up to 1.7 Å, so the values are of a face that has rearranged, and may no longer end as it was cut.", "Another cut of this face gives 1.28 J/m²."]}, "run_times": {"this_property": ["The learned potential PET-OMat, first guess at the structure, which DFT may not use (18 atoms): 8 s on 4 vCPUs (AMD EPYC).", "The learned potential PET-OMat, screening and relaxations of candidate slabs, 4 runs: from 69 s (at most 128 atoms, 1 face) to 9.0 min (at most 128 atoms, 12 faces) on 16 vCPUs (AMD EPYC), summing to 22 min.", "r²SCAN relaxation in a fixed cell, 8 runs (cell with vacuum): from 12 s (18 atoms, 16 k-points, 7 steps) to 2.8 min (180 atoms, 4 k-points, 8 steps) on 16 vCPUs (AMD EPYC), summing to 10 min.", "r²SCAN single point, 11 runs (cell with vacuum): from 14 s (72 atoms, 3 k-points) to 1.9 min (180 atoms, 5 k-points) on 16 vCPUs (AMD EPYC), summing to 8.1 min.", "r²SCAN single point, 5 runs: from 10 s (18 atoms, 75 k-points) to 40 s (36 atoms, 35 k-points) on 4 vCPUs (AMD EPYC), summing to 1.8 min.", "r²SCAN single point with band energies, 4 runs (cell with vacuum): from 46 s (36 atoms, 25 k-points, bands at 38 k-points) to 4.8 min (180 atoms, 5 k-points, bands at 13 k-points) on 16 vCPUs (AMD EPYC), summing to 12 min.", "r²SCAN single point with band energies (18 atoms, 36 k-points, bands at 1 k-point): 8 s on 4 vCPUs (AMD EPYC).", "HSE06 single point with band energies (18 atoms, 36 k-points, bands at 1 k-point): 23 s on 16 vCPUs (AMD EPYC).", "HSE06 single point, 2 runs (cell with vacuum): 82 s (18 atoms, 9 k-points) and 29 min (72 atoms, 3 k-points) on 16 vCPUs (AMD EPYC).", "HSE06 single point, 2 runs (108 atoms, 3 k-points, cell with vacuum): 57 to 60 min each on 32 vCPUs (AMD EPYC).", "Together these used 85 vCPU-hours.", "These runs were for 4 cuts of its faces together."]}}